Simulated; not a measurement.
{"material": "amorphous SiO₂", "defect": "Ir in place of Si", "method": "These results are calculated by density functional theory, in the hybrid HSE06 unless a key names another functional. The film is modelled by 6 periodic cells, with no surface, which were chosen from 12 for a low energy, a wide gap and few dangling bonds. First the learned potential PET-MAD-S 1.6 quenched them from the melt at about 80 K/ps, with springs to keep hot anions from pairing. r²SCAN then aged each by keeping whichever of over 100 local disturbances lowered it, and r²SCAN+rVV10 relaxed it to zero stress. Plain r²SCAN then relaxed its atoms once more. Each site is a random Si atom of a cell. The film only relaxes about the defect, and isn't melted or annealed with it, so an impurity that was there during growth may be bonded otherwise. Our plane-wave PAW DFT code relaxed each charge at fixed volume and spin, first in r²SCAN (500 eV) from distorted starts and from the neighbouring charges' structures, and then in HSE06 (450 eV) from the best of those, at the k-point (¼, ¼, ¼), with Γ too for the band edges. Spin–orbit coupling and zero-point motion are left out. Charged cells have Kumagai and Oba's correction, and vertical levels that of Gake et al., both in our own code, with the film's dielectric constants from perturbation theory in r²SCAN, at Γ in one to three of its cells.", "known_error": "In our tests, mostly on vacancies, H and main-group guests in oxides and nitrides, a site's thermodynamic level in HSE06 moved by 0.05 eV in VASP at the same structures (root mean square), by 0.2 in a cell four times as large, and by 0.2 with 60% more starts, which moved a mean of six sites by 0.1. Most hardly moved, and a few by 1 eV or more. Those starts moved HSE06's vertical levels by 0.4 eV, and formation energies in both HSE06 and r²SCAN by 0.2, apart from two sites in Si₃N₄. Where we compared them, HSE06's gaps of such cells lay from about 1.5 eV under measured ones (SiO₂ and AlN) to about 1 over (Nb₂O₅), so whether a level near an edge is in a real film's gap isn't settled.", "check_against_measurements": "In HSE06, eleven vertical levels in amorphous oxides were 0.9 eV from measured absorption, photoemission and detrapping energies (root mean square), which misses our bar of 0.6, though an absorption also has the attraction that these leave out. The error in a change was 1.2 eV, against 2.1 for predicting none. HSE06's thermodynamic levels in two silicate glasses failed against redox potentials in melts: under 80% of pairs were in order, and changes were worse than predicting none. A melt compensates each charge and these cells don't, and the errors follow the defect's charge, by about 1 eV for each unit.", "warnings": ["Some of these results are doubtful; see the notes after them."], "definitions": "A level is the Fermi level at which two relaxed charges are equal in energy, whatever barrier lies between them. A vertical level keeps the atoms of its first charge, and has no attraction between electron and hole. Each method's edges are its own highest filled and lowest empty levels of the same cell with nothing added. They can be tail states, and they and the film's own traps can lie on the miscoordinated atoms that a fast quench leaves. U is the level at which a charge gains an electron less that at which it loses one. It is given only at sites where every carrier is on or beside the defect, and the spin on the Ir changes in both steps with no bond between anions made or broken, so its mean needn't be the difference of the mean levels. A carrier counts as spread if under about half of it lies in a sphere of 15 atoms' volume. So small a cell can't hold a shallow, hydrogen-like state. A state with no unpaired electron is spin-restricted. Each method has its own state of each charge, which is the lowest that it found, except that one with a spread carrier has to be 0.7 eV lower to count, and one with a carrier trapped elsewhere 0.5 eV. Charges that weren't tried can be lower, as the film itself can trap further carriers. A bond is any contact within 0.45 Å of the covalent radii's sum that no third atom bridges at over 80°. Formation energies have the Fermi level at the method's own valence edge, and exchange atoms with fcc Ir and Si. They leave out what the glass itself gained, where undoing the defect shows a gain. If the Ir held all the change, its formal valence would be the charge plus 4. An atom's spin or share is that in its Voronoi cell.", "charges_tried": ["+1", "0", "−1", "−2"], "charges_left_out_as_too_large_for_the_cell": ["−3"], "site": "2 of 6", "place_angstrom": [4.38, 2.0, 8.19], "bonds_of_the_Si_that_was_there_in_r2scan": "O at 1.59, O at 1.61, O at 1.62, O at 1.63 Å", "the_host_cells_atoms_by_number_of_bonds_in_r2scan": {"O": {"2": 72}, "Si": {"4": 36}}, "structure_before_relaxing_made_from_the_r2scan_host": {"lattice_angstrom": [[11.727, 0.015, -0.007], [0.015, 11.403, 0.171], [-0.007, 0.171, 11.573]], "positions_angstrom": {"O1": [3.82, 2.45, 1.67], "O2": [4.86, 1.62, 11.24], "O3": [5.85, 9.45, 1.54], "O4": [7.17, 10.68, 3.38], "O5": [0.85, 3.22, 7.81], "O6": [8.36, 8.76, 2.03], "O7": [6.43, 3.31, 5.99], "O8": [9.11, 4.17, 11.43], "O9": [11.18, 3.27, 10.03], "O10": [3.22, 9.47, 1.35], "O11": [8.32, 3.77, 4.19], "O12": [1.16, 5.36, 11.24], "O13": [7.91, 1.78, 7.53], "O14": [8.79, 6.46, 0.84], "O15": [11.63, 5.28, 2.88], "O16": [5.78, 6.83, 11.23], "O17": [3.09, 5.37, 9.44], "O18": [7.32, 2.04, 10.7], "O19": [3.64, 5.29, 0.4], "O20": [8.17, 5.28, 6.36], "O21": [9.35, 11.15, 6.89], "O22": [2.46, 0.52, 0.26], "O23": [4.16, 6.84, 4.23], "O24": [1.59, 3.27, 2.78], "O25": [9.71, 1.6, 11.51], "O26": [4.35, 0.02, 2.32], "O27": [10.11, 4.2, 7.78], "O28": [1.82, 3.36, 5.32], "O29": [9.74, 2.1, 5.67], "O30": [3.39, 2.97, 7.4], "O31": [10.5, 1.63, 8.13], "O32": [2.71, 7.66, 7.98], "O33": [7.91, 6.12, 9.99], "O34": [2.26, 5.29, 6.94], "O35": [10.15, 9.5, 11.03], "O36": [11.37, 3.28, 1.02], "O37": [10.45, 6.17, 10.46], "O38": [9.48, 6.71, 3.33], "O39": [6.07, 1.78, 3.05], "O40": [0.41, 8.67, 6.94], "O41": [2.91, 10.07, 10.35], "O42": [8.49, 11.21, 10.05], "O43": [2.39, 10.21, 7.74], "O44": [5.48, 5.63, 2.1], "O45": [10.49, 5.0, 5.21], "O46": [3.56, 0.79, 8.89], "O47": [9.61, 8.83, 5.98], "O48": [8.69, 1.38, 3.32], "O49": [3.83, 4.37, 3.79], "O50": [10.86, 8.05, 1.54], "O51": [5.88, 4.16, 11.47], "O52": [2.65, 8.63, 5.55], "O53": [0.72, 6.24, 8.84], "O54": [0.58, 7.9, 10.9], "O55": [0.8, 9.96, 0.5], "O56": [4.88, 9.89, 8.46], "O57": [7.2, 9.56, 7.13], "O58": [11.51, 7.32, 4.8], "O59": [6.25, 5.4, 4.52], "O60": [7.83, 11.16, 0.94], "O61": [7.63, 8.71, 10.56], "O62": [7.03, 0.81, 5.27], "O63": [10.34, 6.71, 7.13], "O64": [10.8, 2.86, 3.47], "O65": [5.33, 1.24, 7.14], "O66": [3.54, 1.84, 4.09], "O67": [5.32, 2.93, 9.14], "O68": [4.46, 9.29, 3.81], "O69": [5.12, 8.33, 6.26], "O70": [9.31, 9.15, 8.58], "O71": [6.15, 7.63, 8.66], "O72": [2.7, 3.19, 10.94], "Si73": [8.33, 0.85, 11.11], "Si74": [0.28, 6.41, 10.38], "Si75": [0.06, 3.68, 2.53], "Si76": [5.88, 2.74, 10.65], "Si77": [4.47, 9.85, 2.3], "Si78": [10.8, 6.07, 4.03], "Si79": [5.82, 8.86, 7.63], "Si80": [11.47, 8.79, 0.22], "Si81": [9.37, 1.3, 7.03], "Si82": [6.67, 1.8, 6.49], "Si83": [3.46, 10.57, 8.91], "Si84": [10.33, 3.1, 11.4], "Si85": [8.88, 9.63, 10.06], "Si86": [6.84, 7.34, 10.1], "Si87": [11.11, 3.1, 8.43], "Si88": [3.4, 1.83, 0.23], "Si89": [8.82, 9.66, 7.13], "Si90": [2.02, 8.8, 7.04], "Si91": [7.33, 9.98, 1.93], "Si92": [4.92, 5.55, 3.63], "Si93": [2.36, 10.31, 0.25], "Si94": [4.12, 8.26, 4.99], "Si95": [10.93, 7.91, 6.2], "Si96": [4.49, 1.52, 2.82], "Si97": [7.23, 0.81, 3.68], "Si98": [7.3, 4.45, 5.26], "Si99": [9.41, 2.56, 4.17], "Si100": [9.04, 5.75, 11.09], "Si101": [2.69, 3.24, 3.97], "Si102": [2.24, 6.15, 8.3], "Si103": [2.64, 4.81, 10.9], "Si104": [9.36, 7.51, 1.93], "Si105": [5.25, 5.38, 0.51], "Si106": [9.77, 5.28, 6.65], "Si107": [2.07, 3.68, 6.87], "Ir108": [4.38, 2.0, 8.19]}}, "gap_in_hse06_ev": 7.51, "gap_in_r2scan_ev": 6.36, "levels": [{"charges": "+1/0", "above_valence_edge_in_hse06_ev": 2.05, "below_conduction_edge_in_hse06_ev": 5.46, "above_valence_edge_in_r2scan_ev": 1.45}, {"charges": "0/−1", "above_valence_edge_in_hse06_ev": 4.41, "below_conduction_edge_in_hse06_ev": 3.1, "above_valence_edge_in_r2scan_ev": 3.72}, {"charges": "−1/−2", "above_valence_edge_in_hse06_ev": 6.52, "below_conduction_edge_in_hse06_ev": 0.99, "above_valence_edge_in_r2scan_ev": 5.49}], "vertical_levels": [{"from_charge": "+1", "to_charge": "0", "above_valence_edge_in_hse06_ev": 2.96, "below_conduction_edge_in_hse06_ev": 4.55}, {"from_charge": "0", "to_charge": "+1", "above_valence_edge_in_hse06_ev": 1.16, "below_conduction_edge_in_hse06_ev": 6.35}, {"from_charge": "0", "to_charge": "−1", "above_valence_edge_in_hse06_ev": 5.51, "below_conduction_edge_in_hse06_ev": 2.0}, {"from_charge": "−1", "to_charge": "0", "above_valence_edge_in_hse06_ev": 3.34, "below_conduction_edge_in_hse06_ev": 4.17}, {"from_charge": "−1", "to_charge": "−2", "above_valence_edge_in_hse06_ev": 8.93, "below_conduction_edge_in_hse06_ev": -1.42, "notes_on_hse06": ["Here it lies within the conduction band."]}, {"from_charge": "−2", "to_charge": "−1", "above_valence_edge_in_hse06_ev": 4.84, "below_conduction_edge_in_hse06_ev": 2.67}], "u_by_charge_in_hse06_ev": {"0": 2.36, "−1": 2.11}, "states_in_hse06": [{"charge": "+1", "unpaired_electrons": 2, "carriers": "on or beside the defect", "lowest_of_the_charges_tried_at_fermi_levels": "below 2.05 eV", "formation_energy_in_r2scan_ev": 8.02, "correction_included_in_hse06_ev": 0.57, "bonds_of_the_added_Ir": "O at 1.85, O at 1.88, O at 1.88, O at 1.91, O at 2.14, O at 2.30 Å", "atoms_with_most_spin": [{"atom": "Ir108", "spin": 1.12}, {"atom": "O46", "spin": 0.3, "from_the_added_atom_angstrom": 1.9, "bonds": "Si at 1.65, Ir at 1.85 Å"}, {"atom": "O67", "spin": 0.26, "from_the_added_atom_angstrom": 1.9, "bonds": "Si at 1.65, Ir at 1.91 Å"}, {"atom": "O30", "spin": 0.16, "from_the_added_atom_angstrom": 1.9, "bonds": "Si at 1.64, Ir at 1.88 Å"}], "other_minima": [{"uncorrected_energy_over_this_in_hse06_ev": 0.05, "unpaired_electrons": 0}, {"uncorrected_energy_over_this_in_hse06_ev": 0.78, "unpaired_electrons": 4}], "unpaired_electrons_tried_in_either_method": [0, 2, 4], "starts": {"HSE06": 3, "r²SCAN": 11}, "largest_force_ev_per_angstrom": 0.018, "relaxed_positions_of_atoms_that_moved_over_0.15_angstrom": {"O1": [3.92, 2.35, 1.48], "O2": [4.95, 1.74, 10.84], "O4": [7.06, 10.64, 3.55], "O5": [0.98, 3.12, 7.92], "O7": [6.29, 3.37, 6.18], "O11": [8.19, 3.69, 4.32], "O12": [1.29, 5.23, 11.13], "O17": [3.19, 5.46, 9.31], "O18": [7.43, 2.05, 10.85], "O19": [3.78, 5.12, 0.29], "O22": [2.59, 0.46, 0.07], "O23": [4.03, 6.75, 4.4], "O25": [9.8, 1.63, 11.65], "O30": [3.58, 3.04, 7.32], "O32": [2.71, 7.68, 7.81], "O35": [10.23, 9.37, 10.99], "O41": [2.85, 9.95, 10.25], "O42": [8.57, 11.21, 10.24], "O44": [5.35, 5.78, 2.2], "O46": [3.21, 0.76, 8.83], "O48": [8.56, 1.29, 3.58], "O51": [6.11, 4.19, 11.87], "O52": [2.6, 8.74, 5.44], "O54": [0.67, 7.79, 11.12], "O60": [7.9, 11.23, 1.15], "O62": [6.67, 0.85, 5.46], "O64": [10.6, 2.89, 3.32], "O65": [5.48, 1.36, 7.79], "O66": [3.44, 1.79, 3.97], "O67": [5.6, 3.56, 9.37], "O68": [4.48, 9.13, 3.7], "O72": [2.94, 3.13, 10.56], "Si73": [8.43, 0.85, 11.3], "Si76": [6.16, 2.98, 10.81], "Si82": [6.58, 1.88, 6.71], "Si83": [3.35, 10.52, 8.82], "Si88": [3.49, 1.77, 0.06], "Si97": [7.07, 0.77, 3.89], "Si98": [7.22, 4.44, 5.39], "Si103": [2.78, 4.82, 10.73], "Si105": [5.32, 5.43, 0.63], "Ir108": [4.27, 2.28, 8.89]}}, {"charge": "0", "unpaired_electrons": 1, "carriers": "on or beside the defect", "lowest_of_the_charges_tried_at_fermi_levels": "above 2.05 eV and below 4.41 eV", "formation_energy_in_r2scan_ev": 9.46, "bonds_of_the_added_Ir": "O at 1.89, O at 1.90, O at 1.93, O at 2.00, O at 2.15, O at 2.36 Å", "atoms_with_most_spin": [{"atom": "Ir108", "spin": 0.62}, {"atom": "O46", "spin": 0.15, "from_the_added_atom_angstrom": 1.9, "bonds": "Si at 1.61, Ir at 1.90 Å"}, {"atom": "O30", "spin": 0.13, "from_the_added_atom_angstrom": 1.9, "bonds": "Si at 1.61, Ir at 1.89 Å"}], "other_minima": [{"uncorrected_energy_over_this_in_hse06_ev": 0.55, "unpaired_electrons": 3}], "unpaired_electrons_tried_in_either_method": [1, 3, 5], "starts": {"HSE06": 2, "r²SCAN": 14}, "largest_force_ev_per_angstrom": 0.032, "relaxed_positions_of_atoms_that_moved_over_0.15_angstrom": {"O1": [3.92, 2.32, 1.48], "O2": [4.95, 1.78, 10.83], "O4": [7.08, 10.64, 3.55], "O5": [0.95, 3.13, 7.88], "O7": [6.32, 3.34, 6.14], "O10": [3.28, 9.39, 1.23], "O11": [8.21, 3.72, 4.29], "O12": [1.29, 5.27, 11.15], "O17": [3.17, 5.46, 9.32], "O18": [7.43, 2.07, 10.9], "O19": [3.78, 5.15, 0.29], "O22": [2.63, 0.45, 0.09], "O23": [4.03, 6.72, 4.43], "O25": [9.81, 1.63, 11.63], "O26": [4.22, -0.08, 2.37], "O30": [3.55, 3.05, 7.27], "O32": [2.72, 7.67, 7.8], "O41": [2.86, 9.91, 10.24], "O42": [8.55, 11.23, 10.23], "O44": [5.36, 5.8, 2.19], "O46": [3.17, 0.74, 8.9], "O48": [8.56, 1.3, 3.55], "O50": [10.85, 8.16, 1.64], "O51": [6.13, 4.2, 11.88], "O52": [2.62, 8.74, 5.44], "O53": [0.78, 6.39, 8.88], "O54": [0.66, 7.81, 11.13], "O60": [7.94, 11.23, 1.15], "O62": [6.72, 0.84, 5.46], "O64": [10.62, 2.88, 3.32], "O65": [5.4, 1.32, 7.7], "O66": [3.42, 1.8, 3.97], "O67": [5.69, 3.61, 9.34], "O68": [4.52, 9.06, 3.68], "O72": [2.89, 3.15, 10.62], "Si73": [8.42, 0.87, 11.29], "Si76": [6.16, 3.02, 10.75], "Si82": [6.55, 1.86, 6.74], "Si88": [3.5, 1.77, 0.03], "Si97": [7.07, 0.77, 3.89], "Si103": [2.77, 4.82, 10.75], "Si105": [5.34, 5.43, 0.62], "Ir108": [4.24, 2.32, 8.87]}}, {"charge": "−1", "unpaired_electrons": 0, "carriers": "on or beside the defect", "lowest_of_the_charges_tried_at_fermi_levels": "above 4.41 eV and below 6.52 eV", "formation_energy_in_r2scan_ev": 13.18, "correction_included_in_hse06_ev": 0.29, "bonds_of_the_added_Ir": "O at 1.95, O at 1.97, O at 1.98, O at 2.08, O at 2.15, O at 2.33 Å", "other_minima": [{"uncorrected_energy_over_this_in_hse06_ev": 0.41, "unpaired_electrons": 2}, {"uncorrected_energy_over_this_in_hse06_ev": 0.5, "unpaired_electrons": 2}], "unpaired_electrons_tried_in_either_method": [0, 2, 4], "starts": {"HSE06": 3, "r²SCAN": 21}, "largest_force_ev_per_angstrom": 0.021, "relaxed_positions_of_atoms_that_moved_over_0.15_angstrom": {"O1": [3.86, 2.29, 1.52], "O2": [5.04, 1.81, 10.94], "O3": [5.9, 9.61, 1.49], "O4": [7.07, 10.64, 3.56], "O5": [0.96, 3.14, 7.89], "O7": [6.3, 3.33, 6.16], "O10": [3.29, 9.39, 1.19], "O11": [8.2, 3.7, 4.32], "O12": [1.34, 5.28, 11.15], "O13": [8.04, 1.93, 7.46], "O14": [8.9, 6.58, 0.8], "O16": [5.91, 6.85, 11.31], "O17": [3.2, 5.5, 9.33], "O18": [7.49, 2.13, 10.91], "O19": [3.83, 5.17, 0.3], "O21": [9.26, 11.19, 6.77], "O22": [2.68, 0.44, 0.05], "O23": [4.02, 6.68, 4.47], "O25": [9.83, 1.65, 11.67], "O26": [4.16, -0.12, 2.45], "O29": [9.92, 2.1, 5.62], "O30": [3.58, 3.03, 7.29], "O32": [2.76, 7.65, 7.74], "O36": [11.47, 3.39, 0.95], "O39": [5.94, 1.65, 3.11], "O41": [2.85, 9.91, 10.2], "O42": [8.58, 11.25, 10.26], "O43": [2.27, 10.19, 7.61], "O44": [5.35, 5.85, 2.22], "O46": [3.09, 0.77, 8.75], "O48": [8.52, 1.3, 3.56], "O50": [10.85, 8.23, 1.66], "O51": [6.19, 4.21, 11.99], "O52": [2.63, 8.74, 5.4], "O53": [0.82, 6.44, 8.9], "O54": [0.67, 7.81, 11.18], "O56": [4.76, 9.93, 8.36], "O60": [7.95, 11.26, 1.17], "O62": [6.7, 0.84, 5.49], "O64": [10.57, 2.9, 3.26], "O65": [5.52, 1.31, 7.83], "O66": [3.39, 1.79, 4.01], "O67": [5.74, 3.76, 9.44], "O68": [4.53, 8.98, 3.63], "O70": [9.32, 9.32, 8.59], "O72": [2.92, 3.18, 10.65], "Si73": [8.43, 0.91, 11.31], "Si76": [6.2, 3.08, 10.79], "Si82": [6.55, 1.86, 6.79], "Si83": [3.32, 10.63, 8.77], "Si88": [3.55, 1.78, 0.02], "Si90": [1.99, 8.8, 6.89], "Si91": [7.34, 10.07, 2.07], "Si93": [2.43, 10.24, 0.09], "Si96": [4.37, 1.41, 2.79], "Si97": [7.04, 0.77, 3.92], "Si98": [7.21, 4.4, 5.4], "Si103": [2.83, 4.83, 10.75], "Si105": [5.38, 5.44, 0.65], "Ir108": [4.3, 2.32, 8.98]}}, {"charge": "−2", "unpaired_electrons": 1, "carriers": "on or beside the defect", "lowest_of_the_charges_tried_at_fermi_levels": "above 6.52 eV", "formation_energy_in_r2scan_ev": 18.68, "correction_included_in_hse06_ev": 1.36, "bonds_of_the_added_Ir": "O at 1.96, O at 1.96, O at 1.97, O at 2.03, Si at 2.28 Å", "atoms_with_most_spin": [{"atom": "Ir108", "spin": 0.73}, {"atom": "O65", "spin": 0.13, "from_the_added_atom_angstrom": 2.0, "bonds": "Si at 1.67, Ir at 1.96 Å"}], "other_minima": [{"uncorrected_energy_over_this_in_hse06_ev": 0.9, "unpaired_electrons": 3}], "unpaired_electrons_tried_in_either_method": [1, 3], "starts": {"HSE06": 2, "r²SCAN": 22}, "largest_force_ev_per_angstrom": 0.022, "relaxed_positions_of_atoms_that_moved_over_0.15_angstrom": {"O1": [3.65, 2.3, 1.76], "O2": [4.96, 1.91, 11.25], "O3": [5.77, 9.93, 1.4], "O4": [6.99, 10.58, 3.58], "O5": [0.74, 2.68, 7.62], "O6": [8.01, 8.71, 2.05], "O7": [6.13, 3.2, 5.95], "O8": [9.4, 4.33, 11.48], "O10": [3.22, 9.55, 1.07], "O11": [8.2, 3.65, 4.32], "O13": [8.02, 2.17, 7.05], "O14": [9.11, 6.7, 0.72], "O15": [11.43, 5.23, 2.78], "O16": [5.93, 6.92, 11.25], "O17": [3.22, 5.68, 9.48], "O18": [7.46, 2.14, 11.05], "O19": [3.78, 5.41, 0.41], "O20": [8.08, 5.1, 6.46], "O21": [9.09, 11.22, 6.63], "O22": [2.56, 0.64, 0.06], "O23": [4.02, 6.64, 4.37], "O24": [1.39, 3.29, 3.21], "O25": [9.86, 1.68, 11.67], "O26": [3.9, -0.14, 2.67], "O27": [10.22, 4.11, 7.71], "O28": [2.18, 3.69, 5.66], "O29": [10.08, 2.04, 5.55], "O30": [3.23, 3.31, 8.16], "O31": [10.29, 1.5, 8.14], "O32": [2.81, 7.34, 7.37], "O33": [8.06, 6.17, 10.0], "O34": [1.43, 5.13, 7.62], "O35": [10.26, 9.4, 10.91], "O36": [11.66, 3.25, 0.97], "O37": [10.64, 6.27, 10.27], "O38": [9.35, 6.77, 3.26], "O39": [5.83, 1.55, 3.12], "O40": [0.43, 8.47, 6.73], "O41": [2.91, 10.31, 10.09], "O42": [8.57, 11.28, 10.32], "O43": [2.23, 9.9, 7.66], "O44": [5.5, 5.82, 2.18], "O45": [10.31, 4.95, 5.12], "O46": [3.5, 0.62, 7.79], "O48": [8.41, 1.22, 3.7], "O49": [3.86, 4.28, 3.64], "O50": [10.61, 8.68, 1.81], "O51": [6.08, 4.29, 11.75], "O52": [2.69, 8.77, 5.27], "O53": [1.09, 7.17, 9.24], "O54": [0.51, 7.8, 11.71], "O55": [0.8, 10.16, 0.34], "O56": [4.76, 9.65, 8.31], "O57": [7.21, 9.4, 7.06], "O58": [11.38, 7.23, 4.69], "O60": [8.05, 11.26, 1.25], "O61": [7.69, 8.76, 10.42], "O62": [6.44, 0.69, 5.52], "O63": [10.25, 6.62, 7.05], "O64": [10.45, 2.81, 3.13], "O65": [6.23, 0.78, 8.16], "O66": [3.36, 1.84, 4.25], "O67": [5.89, 3.43, 9.24], "O68": [4.54, 8.89, 3.43], "O69": [5.17, 8.29, 6.07], "O70": [9.36, 9.45, 8.53], "O72": [2.78, 3.36, 10.99], "Si73": [8.44, 0.93, 11.37], "Si74": [0.42, 6.66, 10.6], "Si76": [6.1, 2.98, 10.74], "Si77": [4.35, 9.87, 2.18], "Si78": [10.62, 6.01, 3.94], "Si79": [5.81, 8.73, 7.52], "Si80": [11.42, 8.99, 0.42], "Si81": [9.35, 1.35, 6.83], "Si82": [6.43, 1.76, 6.82], "Si83": [3.42, 10.56, 8.53], "Si84": [10.52, 3.14, 11.41], "Si87": [11.07, 2.89, 8.37], "Si88": [3.47, 1.96, 0.19], "Si90": [2.03, 8.63, 6.75], "Si91": [7.24, 10.12, 2.05], "Si93": [2.38, 10.45, 0.0], "Si94": [4.14, 8.17, 4.83], "Si95": [10.85, 7.8, 6.12], "Si96": [4.23, 1.4, 2.97], "Si97": [6.91, 0.69, 4.0], "Si98": [7.15, 4.28, 5.39], "Si100": [9.27, 5.88, 11.03], "Si101": [2.68, 3.31, 4.2], "Si102": [2.18, 6.3, 8.41], "Si103": [2.78, 4.97, 10.88], "Si104": [9.28, 7.73, 1.96], "Si105": [5.37, 5.51, 0.6], "Si107": [2.0, 3.63, 7.27], "Ir108": [4.73, 2.04, 8.32]}}], "notes_on_the_results": {"warnings": ["HSE06 often shares a hole between two O in silica, as at five of our six sites of Al there, where spin resonance finds it on one."]}}